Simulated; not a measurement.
{"material": "amorphous SiO₂/largely crystalline HfO₂ with an oxide layer of 50% Al and 50% Eu", "family": "dipole layers between amorphous silica and largely crystalline hafnia", "design": {"dopant": "Eu", "codopant": "Al", "share": 50}, "added_cations_1e14_per_cm2": {"Al": 3.63, "Eu": 3.63}, "method": "Learned potentials made this structure. NEP89 quenched the two films, and PET-MAD relaxed them, and then, with every mass set to 25 u, melted the middle of the stack at 5000 K, held it at 3200 K for 4.5 ps, cooled it to 1400 K in 9 ps and then to 100 K, and relaxed it. r²SCAN in VASP at 420 eV (PAW, Γ point, dipole correction) then relaxed it for up to 12 steps, towards 0.12 eV/Å. Atoms tagged 0 stayed where the potentials put them, and those tagged 2 moved as one body. A threshold shift is the vacuum step of a blank, which is the same stack with a layer of HfO₂, less this stack's. The learned potential is poor for open 4f shells, so it melted Y in place of Eu, and only the DFT relaxation tells the two apart. There Eu is trivalent, with its 4f electrons held in the core, so their levels are left out of the gap. Our DFT code has no PAW file of Eu, Gd or Yb with 4f in the core, so VASP calculated these cells. The undoped ones are our DFT code's.", "check_against_measurements": "This method missed its check: for six elements, differences between mean shifts were 0.32 V off, where 0.25 was allowed and predicting no change gives 0.44. That supports a large change's direction, and not its size. The other quantities are unchecked. Measured with Al alone, in other stacks: +40 mV for each 10¹⁴/cm² (Suarez-Segovia et al., IEEE Electron Device Letters), and +0.12 V for 0.56 nm of its oxide (Zheng et al., IEEE Transactions on Electron Devices, 2022). No measured shift was compared for Eu.", "limits": "There is no silicon channel, gate metal or fixed charge, and the layer was put at the interface by hand. The potentials have no explicit long-range electrostatics. PET-MAD's energies favour large dipoles more than r²SCAN's do, so it probably exaggerates differences between layers. The slab's free faces can set its gap. The melt's height is fixed by an assumed volume for each oxide, which the added thickness mostly repeats.", "note": "This is one small glass. Its step scatters from glass to glass by 0.6 to 1.2 V, depending on the layer, so only the mean of many is a prediction. A state's shares are of its weight inside VASP's PAW spheres, and another division would give other shares.", "zero_of_the_shifts": "The blank only adds HfO₂ to HfO₂, which should shift nothing, yet its vacuum step lies 0.26 ± 0.05 V from that of the stack with no layer, for an unknown cause. So the zero of these shifts is unsure by about that much, and those from the blank were mostly more negative than the measured ones. This layer's mean shift is negative from the blank and positive from the stack with no layer, so the calculation doesn't show which way it moves a threshold.", "threshold_shift_of_all_cells_V": {"mean": -0.202, "standard_error": 0.072, "cells": 128, "mean_from_the_stack_with_no_layer": 0.062}, "r2SCAN": {"vacuum_step_hafnia_less_silica_eV": -1.329, "slab_gap_eV": 4.523, "highest_filled_state_shares": {"O": 0.94, "Si": 0.0, "Hf": 0.06, "Eu": 0.0, "Al": 0.0}, "lowest_empty_state_shares": {"O": 0.14, "Si": 0.0, "Hf": 0.85, "Eu": 0.01, "Al": 0.0}, "threshold_shift_V": -0.315, "largest_force_left_eV_per_angstrom": 0.099, "dopants": {"Al": {"effective_coordination_number": 3.89, "oxygen_bond_angstrom": 1.778, "share_of_its_oxygens_on_Si": 0.53, "share_of_its_oxygens_on_Hf": 0.4}, "Eu": {"effective_coordination_number": 5.05, "oxygen_bond_angstrom": 2.303, "share_of_its_oxygens_on_Si": 0.39, "share_of_its_oxygens_on_Hf": 0.56}}, "Si_O_Si_bridges": 42, "oxygens_on_one_Si": 12, "O_O_bonds": 0}, "structure_from_the_learned_potentials": {"cell_angstrom": [10.5, 10.5, 29.0], "elements": "O O O O O O Si Si Si O O O Si O Si Si Si Si O O O O O Si O O O Si O O Si O O O Si O O O Si O O Si O O O O O Si Si O Si O O O O O Si O O Si O Si O Si Si Si O O Si O O O O Hf Hf O Hf Hf O O Hf O O O Hf O O O O O O O Hf O Hf O O O O O Hf Hf O O O Hf Hf Hf O Hf O Hf O O O Hf O Hf O O O O O Hf O O O O O Hf O O Hf O Hf O O O Hf O O Hf Hf O Eu O O Al O Eu Eu O O Eu O O Al O O Al Al O O O", "tags": "11001100000011010001100001110101101101101100000100001011100001010101011112222112122221212122212121222122211211112112121221211112221211111111221211111111111111111111", "positions_angstrom": [[3.063, 7.77, 14.116], [3.828, 2.934, 14.39], [2.245, 6.961, 6.218], [9.739, 0.756, 5.431], [2.657, 9.974, 12.01], [6.595, 10.022, 10.689], [4.377, 3.445, 6.999], [8.325, 4.834, 6.78], [2.793, 5.748, 7.146], [3.972, 4.904, 6.367], [1.731, 2.239, 9.07], [9.006, 8.667, 5.759], [3.677, 0.804, 11.616], [4.886, 0.929, 12.637], [6.05, 4.673, 9.008], [6.554, 8.973, 11.962], [5.438, 9.182, 6.836], [8.047, 7.608, 6.556], [8.058, 1.578, 7.202], [2.845, 4.55, 10.284], [3.212, 7.077, 11.064], [2.16, 9.079, 7.969], [0.265, 2.458, 7.008], [9.608, 6.411, 8.791], [4.755, 3.789, 8.56], [6.871, 3.838, 10.145], [1.062, 6.17, 13.69], [0.975, 9.832, 11.642], [3.973, 8.956, 6.16], [7.992, 4.946, 12.183], [6.451, 1.424, 7.08], [7.559, 2.293, 12.162], [2.79, 2.128, 11.479], [10.213, 9.863, 7.638], [8.446, 6.452, 11.731], [0.577, 3.464, 11.204], [1.187, 9.284, 5.561], [5.309, 5.841, 9.882], [4.678, 4.217, 13.983], [9.506, 5.06, 7.892], [9.315, 6.242, 10.373], [2.549, 6.181, 14.335], [5.422, 9.258, 8.479], [1.712, 4.614, 7.618], [3.032, 2.526, 6.886], [6.487, 8.022, 6.429], [5.645, 2.652, 6.368], [3.64, 5.974, 9.986], [9.346, 2.083, 6.342], [3.34, 6.514, 8.459], [2.411, 8.58, 6.433], [6.914, 4.845, 7.627], [7.323, 7.6, 11.531], [8.411, 7.38, 8.165], [0.682, 9.59, 10.073], [5.084, 8.609, 12.438], [1.974, 3.158, 10.488], [0.404, 7.352, 8.562], [8.251, 6.157, 5.843], [1.647, 2.975, 7.64], [6.047, 0.08, 6.276], [0.172, 7.509, 13.515], [5.942, 1.275, 8.613], [6.931, 3.775, 11.767], [10.173, 9.781, 6.018], [5.567, 10.476, 9.505], [8.738, 3.546, 5.858], [4.151, 0.333, 10.157], [0.667, 8.96, 8.582], [5.604, 3.966, 12.644], [0.858, 8.367, 12.328], [7.215, 9.867, 13.211], [5.535, 4.673, 15.322], [2.201, 4.335, 22.036], [9.198, 4.329, 22.042], [0.449, 0.194, 21.745], [0.455, 6.919, 23.138], [9.195, 0.306, 18.326], [5.805, 9.288, 19.951], [7.452, 5.444, 21.758], [8.096, 2.229, 15.973], [7.452, 0.195, 21.751], [5.704, 5.775, 23.569], [0.434, 2.916, 21.554], [3.951, 1.666, 23.137], [5.728, 3.896, 19.893], [2.199, 0.526, 23.554], [9.153, 3.97, 19.935], [5.698, 2.963, 23.522], [1.078, 7.239, 17.515], [2.21, 8.219, 23.501], [3.968, 8.168, 21.549], [0.446, 1.667, 23.136], [3.915, 6.925, 17.528], [3.959, 6.921, 23.137], [5.97, 6.819, 19.037], [9.205, 8.216, 23.514], [2.139, 4.186, 19.876], [2.205, 5.779, 23.56], [2.193, 2.965, 23.504], [5.705, 9.58, 22.033], [0.601, 8.107, 19.402], [9.201, 0.521, 23.562], [3.954, 0.195, 21.743], [5.709, 8.217, 23.512], [7.461, 3.105, 19.18], [5.892, 0.131, 18.329], [5.704, 4.33, 22.045], [7.484, 1.049, 19.308], [3.872, 3.182, 19.354], [2.326, 6.85, 19.586], [5.679, 5.715, 17.055], [5.696, 0.52, 23.56], [7.58, 4.855, 17.691], [2.432, 5.665, 15.834], [7.448, 1.667, 23.144], [4.222, 1.236, 18.936], [9.2, 9.58, 22.035], [6.296, 2.231, 17.437], [9.208, 5.773, 23.566], [3.959, 2.916, 21.556], [0.244, 4.773, 17.883], [3.956, 5.443, 21.752], [2.349, 0.433, 18.25], [0.42, 1.096, 19.066], [5.668, 10.185, 16.3], [9.335, 2.824, 14.65], [9.192, 2.964, 23.52], [7.447, 2.914, 21.559], [2.203, 9.585, 22.029], [9.275, 9.356, 19.928], [0.451, 5.441, 21.752], [4.158, 7.834, 19.411], [2.047, 9.499, 19.844], [0.394, 3.126, 19.18], [9.108, 2.434, 17.859], [2.233, 2.48, 18.109], [6.565, 1.746, 14.726], [2.242, 5.596, 17.837], [8.96, 7.121, 16.606], [0.449, 8.166, 21.552], [7.457, 6.921, 23.144], [7.586, 7.957, 19.51], [7.458, 8.165, 21.554], [9.851, 2.458, 12.601], [4.02, 9.38, 18.191], [7.532, 9.242, 17.964], [6.554, 1.079, 13.112], [0.139, 9.423, 17.68], [4.031, 8.67, 16.083], [4.6, 1.795, 15.91], [8.619, 0.347, 16.302], [4.109, 4.47, 17.832], [7.498, 8.916, 15.688], [9.268, 6.833, 19.233], [0.029, 8.429, 14.831], [9.178, 5.737, 17.79], [5.96, 7.424, 15.992], [0.143, 0.507, 12.276], [10.445, 8.071, 16.51], [3.422, 8.2, 12.358], [9.227, 7.011, 13.025], [3.649, 5.374, 13.486], [2.902, 0.242, 16.354]]}, "structure_after_r2SCAN": {"cell_angstrom": [10.5, 10.5, 29.0], "elements": "O O O O O O Si Si Si O O O Si O Si Si Si Si O O O O O Si O O O Si O O Si O O O Si O O O Si O O Si O O O O O Si Si O Si O O O O O Si O O Si O Si O Si Si Si O O Si O O O O Hf Hf O Hf Hf O O Hf O O O Hf O O O O O O O Hf O Hf O O O O O Hf Hf O O O Hf Hf Hf O Hf O Hf O O O Hf O Hf O O O O O Hf O O O O O Hf O O Hf O Hf O O O Hf O O Hf Hf O Eu O O Al O Eu Eu O O Eu O O Al O O Al Al O O O", "tags": "11001100000011010001100001110101101101101100000100001011100001010101011112222112122221212122212121222122211211112112121221211112221211111111221211111111111111111111", "positions_angstrom": [[3.033, 7.612, 13.974], [3.843, 2.843, 14.228], [2.245, 6.961, 6.218], [9.739, 0.756, 5.431], [2.676, 9.937, 11.993], [6.564, 9.999, 10.669], [4.377, 3.445, 6.999], [8.325, 4.834, 6.78], [2.793, 5.748, 7.146], [3.972, 4.904, 6.367], [1.731, 2.239, 9.07], [9.006, 8.667, 5.759], [3.681, 0.79, 11.613], [4.929, 0.871, 12.6], [6.05, 4.673, 9.008], [6.539, 8.931, 11.92], [5.438, 9.182, 6.836], [8.047, 7.608, 6.556], [8.058, 1.578, 7.202], [2.903, 4.528, 10.268], [3.224, 7.088, 11.008], [2.16, 9.079, 7.969], [0.265, 2.458, 7.008], [9.608, 6.411, 8.791], [4.755, 3.789, 8.56], [6.945, 3.821, 10.06], [1.037, 6.049, 13.565], [0.998, 9.776, 11.621], [3.973, 8.956, 6.16], [7.97, 4.909, 12.154], [6.451, 1.424, 7.08], [7.619, 2.221, 12.046], [2.776, 2.103, 11.479], [10.213, 9.863, 7.638], [8.402, 6.412, 11.695], [0.613, 3.534, 11.15], [1.187, 9.284, 5.561], [5.329, 5.836, 9.884], [4.693, 4.11, 13.777], [9.506, 5.06, 7.892], [9.304, 6.232, 10.364], [2.571, 6.008, 14.118], [5.422, 9.258, 8.479], [1.712, 4.614, 7.618], [3.032, 2.526, 6.886], [6.487, 8.022, 6.429], [5.645, 2.652, 6.368], [3.661, 5.96, 9.969], [9.346, 2.083, 6.342], [3.34, 6.514, 8.459], [2.411, 8.58, 6.433], [6.914, 4.845, 7.627], [7.267, 7.544, 11.484], [8.411, 7.38, 8.165], [0.682, 9.626, 10.051], [5.087, 8.58, 12.492], [2.007, 3.162, 10.472], [0.404, 7.352, 8.562], [8.251, 6.157, 5.843], [1.647, 2.975, 7.64], [6.047, 0.08, 6.276], [0.197, 7.418, 13.374], [5.942, 1.275, 8.613], [6.984, 3.698, 11.671], [10.173, 9.781, 6.018], [5.545, 10.479, 9.492], [8.738, 3.546, 5.858], [4.128, 0.334, 10.139], [0.667, 8.96, 8.582], [5.596, 3.818, 12.441], [0.903, 8.257, 12.188], [7.28, 9.817, 13.116], [5.614, 4.578, 15.058], [2.494, 4.078, 21.734], [9.491, 4.072, 21.74], [0.742, -0.063, 21.442], [0.747, 6.662, 22.835], [9.462, 0.094, 18.052], [6.095, 9.054, 19.656], [7.745, 5.187, 21.455], [8.257, 2.138, 15.856], [7.745, -0.062, 21.449], [5.996, 5.518, 23.266], [0.726, 2.659, 21.251], [4.243, 1.409, 22.835], [6.002, 3.679, 19.629], [2.492, 0.269, 23.252], [9.452, 3.765, 19.662], [5.991, 2.706, 23.22], [1.446, 7.068, 17.224], [2.502, 7.962, 23.198], [4.261, 7.911, 21.247], [0.738, 1.41, 22.834], [4.196, 6.673, 17.245], [4.252, 6.664, 22.835], [6.256, 6.61, 18.751], [9.498, 7.959, 23.212], [2.432, 3.939, 19.589], [2.498, 5.522, 23.258], [2.485, 2.708, 23.201], [5.997, 9.324, 21.731], [0.88, 7.866, 19.122], [9.494, 0.264, 23.26], [4.246, -0.062, 21.44], [6.002, 7.96, 23.21], [7.741, 2.864, 18.978], [6.178, -0.089, 18.052], [5.997, 4.073, 21.743], [7.771, 0.809, 19.042], [4.162, 2.954, 19.083], [2.61, 6.61, 19.304], [5.948, 5.53, 16.8], [5.988, 0.264, 23.258], [7.851, 4.583, 17.408], [2.574, 5.385, 15.576], [7.741, 1.41, 22.842], [4.504, 1.025, 18.617], [9.493, 9.323, 21.733], [6.571, 2.082, 17.283], [9.5, 5.516, 23.264], [4.251, 2.659, 21.254], [0.545, 4.56, 17.643], [4.249, 5.186, 21.45], [2.626, 0.198, 18.003], [0.716, 0.865, 18.772], [5.936, 10.047, 16.066], [9.449, 2.916, 14.596], [9.484, 2.707, 23.218], [7.739, 2.657, 21.257], [2.495, 9.328, 21.727], [9.541, 9.127, 19.65], [0.743, 5.184, 21.449], [4.427, 7.602, 19.12], [2.33, 9.247, 19.564], [0.673, 2.885, 18.905], [9.392, 2.228, 17.67], [2.531, 2.248, 17.829], [6.715, 1.734, 14.6], [2.518, 5.358, 17.569], [9.277, 6.818, 16.356], [0.741, 7.909, 21.249], [7.749, 6.664, 22.842], [7.876, 7.751, 19.213], [7.751, 7.908, 21.252], [9.929, 2.432, 12.558], [4.288, 9.159, 17.933], [7.822, 9.033, 17.678], [6.62, 1.032, 13.021], [0.354, 9.167, 17.449], [4.308, 8.492, 15.785], [4.698, 1.752, 15.812], [8.847, 0.25, 16.069], [4.377, 4.209, 17.538], [7.854, 8.735, 15.359], [9.552, 6.615, 18.949], [0.068, 8.38, 14.662], [9.45, 5.463, 17.536], [6.284, 7.219, 15.773], [0.168, 0.404, 12.327], [10.709, 7.827, 16.292], [3.424, 8.182, 12.298], [9.194, 7.017, 12.969], [3.672, 5.256, 13.218], [3.103, 0.025, 16.116]]}, "run_times": ["melt and quench of 2 cells with the learned potential PET-MAD, 64 runs (164 atoms): 2,429 to 6,359 s each on 4 vCPUs (AMD EPYC, Intel Xeon).", "r²SCAN relaxation in VASP, 128 runs (164 atoms): 1,006 to 4,947 s each on 16 vCPUs (AMD EPYC, Intel Xeon).", "HSE06 single point in VASP, 4 runs (164 atoms): 1,212 to 1,855 s each on 16 vCPUs (AMD EPYC)."]}